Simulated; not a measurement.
{"formula": "Na2PaS3", "space_group": "C2/m", "property": "relaxed structure and formation energy", "method": {"name": "r²SCAN", "program": "dft", "known_error": "On compounds of Pa to Cm in our tests, with or without rVV10, it missed over 50 measured formation enthalpies by 0.07 to 0.08 eV per atom and 147 volumes by 2.2% on average. Its competing phases and elements may have used any of our builds. Put on one zero, their energies agreed within 0.13 meV per atom in nine of ten, but about one magnetic run in fifty ended in another state."}, "notes": ["A learned potential took the relaxation's first steps, and DFT finished it. No distortion of lower symmetry was looked for, except any that an order of spins or orbitals brings, so the crystal may be unstable against one.", "The values with spin–orbit coupling rest on a further run, with no atom moved and the spins started along c. All the others leave it out. With Pa to Cm we haven't tested the coupling's effect on the formation energy against measurement, and it can differ much between functionals and between programs.", "The hull is built from a list of measured and predicted phases of these elements, in the same method. Most of those were relaxed by a learned potential and then loosely by DFT, which in a few left the potential's cell as it was.", "In our tests the cohesive energies of Th to Cm missed by up to 1 eV per atom.", "A label such as Na1 counts that element's sites, in the structure's order.", "The formation energy is relative to bcc Na, tetragonal Pa and orthorhombic S₈.", "Our list of phases has no other structure of this formula, so none was compared.", "Few compounds of Pa have been made, so a missing competing phase is likelier than usual.", "A partly filled 5f shell has several states in r²SCAN, and a calculation can end in one that is up to 0.1 eV per atom above the lowest, with another gap and another ranking of the magnetic orders.", "The moments on protactinium are the spins alone, without the orbital moment, which opposes the spin and is usually as large or larger. The real moments on protactinium, and their order, may be quite different, or they may vanish.", "Protactinium has no stable isotope, so this crystal is radioactive.", "With spin–orbit coupling a gap in r²SCAN is usually too narrow, so it needn't be nearer the real one than the gap without.", "r²SCAN can choose the wrong magnetic order, or give one to a crystal that really has none."], "values": {"formation_energy_eV_per_atom": -1.759, "energy_above_hull_meV_per_atom": 0, "cohesive_energy_eV_per_atom": 4.66, "band_gap_eV": 0.84, "gap_is_direct": true, "least_direct_gap_eV": 0.84, "density_g_per_cm3": 4.36, "volume_Å3_per_atom": 23.69, "magnetic_order": "antiferromagnetic", "kind_of_order_is_decided_in_this_method": true, "net_moment_μB_per_formula_unit": 0.0, "formation_energy_with_spin_orbit_eV_per_atom": -1.757, "band_gap_with_spin_orbit_eV": 0.64, "dimensions_of_bonding": 3, "is_polar": false, "nearest_neighbours_Å": {"Pa–S": 2.74, "Na–S": 2.83}, "neighbours": {"Na1": "6 S (2 at 2.83 and 4 at 3.00 Å) [NaS₆ octahedron, angles 85 to 95°]", "Na2": "6 S (4 at 2.92 and 2 at 2.93 Å) [NaS₆ octahedron, angles 85 to 95°]", "Na3": "6 S (2 at 2.88, 2 at 2.94 and 2 at 3.02 Å) [NaS₆ octahedron, angles 84 to 96°]", "Pa": "6 S (2 at 2.74, 2 at 2.75 and 2 at 2.76 Å) [PaS₆ octahedron, angles 84 to 92°]", "S1": "2 Pa at 2.76 Å and 4 Na (1 at 2.83, 1 at 2.93 and 2 at 2.94 Å)", "S2": "2 Pa at 2.74 and 2.75 Å and 4 Na at 2.88 to 3.02 Å"}, "shortest_distances_of_other_pairs_Å": {"Na–Na": 3.92}, "lowest_mixture_of_other_formulas": [{"formula": "Na3PaS4", "space_group": "P2/c", "share_of_atoms": 0.889, "formation_energy_eV_per_atom": -1.7, "structure_is_by_analogy": true}, {"formula": "PaS", "space_group": "Fm-3m", "share_of_atoms": 0.111, "formation_energy_eV_per_atom": -1.733, "structure_is_by_analogy": true}], "energy_above_that_mixture_meV_per_atom": -56}, "structure": {"cell": {"a": 7.061, "b": 12.217, "c": 7.004, "beta": 109.77}, "sites": [["Na", "2a", 0, 0, 0], ["Na", "2d", 0, 0.5, 0.5], ["Na", "4g", 0, 0.3395, 0], ["Pa", "4h", 0, 0.1673, 0.5], ["S", "4i", 0.2252, 0, 0.7335], ["S", "8j", 0.2455, 0.1766, 0.2686]], "relaxed_in": "r²SCAN", "before_relaxation": {"source": "a calculated one from the Alexandria database", "space_group": "C2/m", "cell": {"a": 7.023, "b": 12.143, "c": 7.061, "beta": 109.5}, "sites": [["Na", "2a", 0, 0, 0], ["Na", "2d", 0, 0.5, 0.5], ["Na", "4g", 0, 0.3399, 0], ["Pa", "4h", 0, 0.1668, 0.5], ["S", "4i", 0.2233, 0, 0.7313], ["S", "8j", 0.2455, 0.1775, 0.2711]]}}, "notes_on_the_results": {"notes": ["Through their 6 S, Na1 and Na3 each share edges with 8 Na and 4 Pa, and corners with 2 Na (Na–S–Na 173°) and 4 Pa. Through its 6 S, Na2 shares edges with 6 Na and 6 Pa, and corners with 6 Na (Na–S–Na 173°). Through its 6 S, Pa shares edges with 9 Na and 3 Pa, and corners with 6 Na.", "The relaxed crystal is itself among the listed phases, one built by analogy with a form of Na₂US₃.", "The band gap is direct, at the zone-boundary point k = (0, 1, 0). The conduction bands are as low at a point near k = (0.38, 0.32, −0.43), to within 0.01 eV. r²SCAN puts the filled 5f levels of protactinium too high and the empty ones too low, so the real gap may be much wider than r²SCAN's. Here k is in the reciprocal axes of the conventional cell."]}, "run_times": {"relaxation_and_ground_state": ["The learned potential PET-MAD, first guess at the structure, which DFT may not use (12 atoms): 14 s on 4 vCPUs (AMD EPYC).", "r²SCAN single point (12 atoms, 32 k-points, spin-polarised): 18 s on 4 vCPUs (Intel Xeon).", "r²SCAN single point, 17 runs: from 8 s (12 atoms, 192 k-points, light settings) to 58 s (24 atoms, 96 k-points, spin-polarised, light settings) on 16 vCPUs (Intel Xeon), summing to 8.2 min.", "r²SCAN relaxation, 2 runs (12 atoms, spin-polarised, 5 steps): 28 s (64 k-points) and 45 s (160 k-points) on 16 vCPUs (Intel Xeon).", "r²SCAN single point with band energies, 2 runs (12 atoms, 135 k-points, spin-polarised): 29 s (bands at 39 k-points) and 50 s (bands at 147 k-points) on 16 vCPUs (Intel Xeon).", "r²SCAN single point with band energies (12 atoms, 36 k-points, bands at 12 k-points, spin-polarised): 37 s on 4 vCPUs (Intel Xeon).", "r²SCAN+SOC single point with band energies, 2 runs (12 atoms, 36 k-points): 35 s (with a search for the band edges over many further k-points) and 37 s (bands at 12 k-points) on 16 vCPUs (Intel Xeon).", "Together these used 3.3 vCPU-hours."]}}